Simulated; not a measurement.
{"formula": "CaB3O5(OH)", "space_group": "Pna2_1", "property": "Raman spectrum", "method": {"name": "harmonic modes at Γ, from force constants, Born charges and Raman tensors by perturbation theory in r²SCAN, with Placzek's formula for a powder's areas at 532 nm and 300 K, off resonance", "program": "The DFT code, with our own scripts for the modes, their symmetries and their areas", "known_error": "In our tests on 40 insulators, half of 110 measured Raman lines were met within 1.4%, and nine in ten within 7%; the line of largest area was the one that is measured strongest in 8 of 10 crystals (whose spectra we took from memory), and no efficiency was set against a measured one."}, "notes": ["Strongest means of largest area. Widths aren't calculated, and a narrow line may stand taller.", "Only a few kinds of bond are examined in naming a mode's motion, so it may also stretch others.", "Stability away from Γ wasn't calculated.", "The remaining notes are on the crystal's structure and ground state.", "The gap in r²SCAN is typically 20 to 30% too narrow, by our tests."], "structure": {"cell": {"a": 13.479, "b": 6.949, "c": 4.387}, "sites": [["Ca", "4a", 0.0949, 0.205, 0], ["H", "4a", 0.0462, 0.483, 0.4731], ["B", "4a", 0.0716, 0.7128, 0.0333], ["B", "4a", 0.1439, 0.8444, 0.5529], ["B", "4a", 0.2309, 0.5946, 0.8373], ["O", "4a", 0.0319, 0.3463, 0.4561], ["O", "4a", 0.0699, 0.7551, 0.3569], ["O", "4a", 0.0966, 0.8801, 0.848], ["O", "4a", 0.1429, 0.5497, 0.9753], ["O", "4a", 0.1774, 0.0278, 0.4202], ["O", "4a", 0.2325, 0.7216, 0.5982]], "relaxed_in": "r²SCAN", "starting_structure": "a calculated one from the Materials Project"}, "values": {"lines_allowed_by_symmetry": 129, "strongest_line_cm-1": 3569, "strongest_line_percent_of_area": 33, "strongest_line_efficiency_1e-9_per_cm_per_sr": 30, "total_efficiency_1e-9_per_cm_per_sr": 91, "lines": [{"frequency_cm-1": 90, "symmetry": "A2", "area_percent_of_strongest": "<1", "kinetic_energy_and_motion": "O 51%, Ca 35%"}, {"frequency_cm-1": 97, "symmetry": "B1", "area_percent_of_strongest": 7, "kinetic_energy_and_motion": "O 58%, Ca 27%"}, {"frequency_cm-1": 107, "symmetry": "B2", "area_percent_of_strongest": 10, "kinetic_energy_and_motion": "O 74%, B 25%"}, {"frequency_cm-1": 109, "symmetry": "A1", "area_percent_of_strongest": 3, "kinetic_energy_and_motion": "O 52%, Ca 29%, B 19%"}, {"frequency_cm-1": 123, "symmetry": "B1", "area_percent_of_strongest": "<1", "kinetic_energy_and_motion": "Ca 78%, O 20%"}, {"frequency_cm-1": 123, "symmetry": "B2", "area_percent_of_strongest": "<1", "kinetic_energy_and_motion": "Ca 86%"}, {"frequency_cm-1": 136, "symmetry": "A2", "area_percent_of_strongest": "<1", "kinetic_energy_and_motion": "Ca 55%, O 36%"}, {"frequency_cm-1": 144, "symmetry": "A1", "area_percent_of_strongest": "<1", "kinetic_energy_and_motion": "Ca 50%, O 43%"}, {"frequency_cm-1": 156, "symmetry": "A2", "area_percent_of_strongest": 2, "kinetic_energy_and_motion": "O 64%, Ca 22%"}, {"frequency_cm-1": 159, "symmetry": "A1", "area_percent_of_strongest": 3, "kinetic_energy_and_motion": "O 48%, Ca 40%"}, {"frequency_cm-1": 177, "symmetry": "B1", "area_percent_of_strongest": 4, "kinetic_energy_and_motion": "O 51%, Ca 41%"}, {"frequency_cm-1": 189, "symmetry": "B1", "area_percent_of_strongest": 1, "kinetic_energy_and_motion": "O 66%, Ca 29%"}, {"frequency_cm-1": 190, "symmetry": "B2", "area_percent_of_strongest": 2, "kinetic_energy_and_motion": "O 75%, Ca 16%"}, {"frequency_cm-1": 199, "symmetry": "A1", "area_percent_of_strongest": 2, "kinetic_energy_and_motion": "O 78%"}, {"frequency_cm-1": 208, "symmetry": "A2", "area_percent_of_strongest": "<1", "kinetic_energy_and_motion": "O 81%"}, {"frequency_cm-1": 210, "symmetry": "A2", "area_percent_of_strongest": 2, "kinetic_energy_and_motion": "Ca 64%, O 31%"}, {"frequency_cm-1": 214, "symmetry": "B2", "area_percent_of_strongest": "<1", "kinetic_energy_and_motion": "O 77%"}, {"frequency_cm-1": 217, "symmetry": "A1", "area_percent_of_strongest": 1, "kinetic_energy_and_motion": "Ca 46%, O 45%"}, {"frequency_cm-1": 218, "symmetry": "B2", "area_percent_of_strongest": "<1", "kinetic_energy_and_motion": "O 62%, Ca 32%"}, {"frequency_cm-1": 223, "symmetry": "A1", "area_percent_of_strongest": 8, "kinetic_energy_and_motion": "O 67%, Ca 21%"}, {"frequency_cm-1": 225, "symmetry": "B1", "area_percent_of_strongest": "<1", "kinetic_energy_and_motion": "O 82%, B 15%"}, {"frequency_cm-1": 226, "symmetry": "A2", "area_percent_of_strongest": "<1", "kinetic_energy_and_motion": "O 75%"}, {"frequency_cm-1": 227, "symmetry": "B2", "area_percent_of_strongest": 1, "kinetic_energy_and_motion": "O 68%, Ca 21%"}, {"frequency_cm-1": 242, "symmetry": "B1", "area_percent_of_strongest": "<1", "kinetic_energy_and_motion": "O 86%"}, {"frequency_cm-1": 245, "symmetry": "A2", "area_percent_of_strongest": "<1", "kinetic_energy_and_motion": "O 83%"}, {"frequency_cm-1": 252, "symmetry": "A2", "area_percent_of_strongest": "<1", "kinetic_energy_and_motion": "Ca 75%, O 23%"}, {"frequency_cm-1": 256, "symmetry": "B2", "area_percent_of_strongest": "<1", "kinetic_energy_and_motion": "Ca 75%, O 23%"}, {"frequency_cm-1": 273, "symmetry": "A2", "area_percent_of_strongest": 6, "kinetic_energy_and_motion": "O 76%, B 18%"}, {"frequency_cm-1": 275, "symmetry": "A1", "area_percent_of_strongest": 1, "kinetic_energy_and_motion": "O 50%, Ca 49%"}, {"frequency_cm-1": 275, "symmetry": "B1", "area_percent_of_strongest": 2, "kinetic_energy_and_motion": "O 55%, Ca 31%"}, {"frequency_cm-1": 285, "symmetry": "A1", "area_percent_of_strongest": 1, "kinetic_energy_and_motion": "O 92%"}, {"frequency_cm-1": 296, "symmetry": "B1", "area_percent_of_strongest": "<1", "kinetic_energy_and_motion": "O 62%, Ca 33%"}, {"frequency_cm-1": 307, "symmetry": "B2", "area_percent_of_strongest": "<1", "kinetic_energy_and_motion": "O 82%"}, {"frequency_cm-1": 321, "symmetry": "A2", "area_percent_of_strongest": "<1", "kinetic_energy_and_motion": "O 92%"}, {"frequency_cm-1": 331, "symmetry": "A1", "area_percent_of_strongest": 2, "kinetic_energy_and_motion": "O 82%"}, {"frequency_cm-1": 344, "symmetry": "B2", "area_percent_of_strongest": "<1", "kinetic_energy_and_motion": "O 85%"}, {"frequency_cm-1": 344, "symmetry": "B1", "area_percent_of_strongest": 2, "kinetic_energy_and_motion": "O 72%, Ca 22%"}, {"frequency_cm-1": 385, "symmetry": "B1", "area_percent_of_strongest": "<1", "kinetic_energy_and_motion": "O 79%, B 19%"}, {"frequency_cm-1": 390, "symmetry": "A2", "area_percent_of_strongest": "<1", "kinetic_energy_and_motion": "O 77%, B 16%"}, {"frequency_cm-1": 398, "symmetry": "B2", "area_percent_of_strongest": "<1", "kinetic_energy_and_motion": "O 83%"}, {"frequency_cm-1": 411, "symmetry": "A1", "area_percent_of_strongest": 7, "kinetic_energy_and_motion": "O 85%"}, {"frequency_cm-1": 421, "symmetry": "A1", "area_percent_of_strongest": 7, "kinetic_energy_and_motion": "O 79%, B 15%"}, {"frequency_cm-1": 422, "symmetry": "A2", "area_percent_of_strongest": "<1", "kinetic_energy_and_motion": "O 92%"}, {"frequency_cm-1": 425, "symmetry": "B1", "area_percent_of_strongest": "<1", "kinetic_energy_and_motion": "O 91%"}, {"frequency_cm-1": 427, "symmetry": "B2", "area_percent_of_strongest": "<1", "kinetic_energy_and_motion": "O 76%"}, {"frequency_cm-1": 457, "symmetry": "B2", "area_percent_of_strongest": "<1", "kinetic_energy_and_motion": "O 93%"}, {"frequency_cm-1": 463, "symmetry": "A1", "area_percent_of_strongest": 3, "kinetic_energy_and_motion": "O 89%"}, {"frequency_cm-1": 485, "symmetry": "B1", "area_percent_of_strongest": "<1", "kinetic_energy_and_motion": "O 85%"}, {"frequency_cm-1": 487, "symmetry": "A1", "area_percent_of_strongest": 6, "kinetic_energy_and_motion": "O 84%"}, {"frequency_cm-1": 488, "symmetry": "A2", "area_percent_of_strongest": "<1", "kinetic_energy_and_motion": "O 84%"}, {"frequency_cm-1": 496, "symmetry": "B2", "area_percent_of_strongest": "<1", "kinetic_energy_and_motion": "O 83%"}, {"frequency_cm-1": 497, "symmetry": "A2", "area_percent_of_strongest": "<1", "kinetic_energy_and_motion": "O 86%"}, {"frequency_cm-1": 497, "symmetry": "B1", "area_percent_of_strongest": "<1", "kinetic_energy_and_motion": "O 87%"}, {"frequency_cm-1": 533, "symmetry": "A1", "area_percent_of_strongest": 3, "kinetic_energy_and_motion": "O 73%, B 21%"}, {"frequency_cm-1": 538, "symmetry": "B2", "area_percent_of_strongest": "<1", "kinetic_energy_and_motion": "O 76%, B 22%"}, {"frequency_cm-1": 549, "symmetry": "A2", "area_percent_of_strongest": "<1", "kinetic_energy_and_motion": "O 64%, B 21%"}, {"frequency_cm-1": 559, "symmetry": "B1", "area_percent_of_strongest": "<1", "kinetic_energy_and_motion": "O 75%, B 23%"}, {"frequency_cm-1": 578, "symmetry": "A1", "area_percent_of_strongest": 5, "kinetic_energy_and_motion": "O 44%, H 43%"}, {"frequency_cm-1": 590, "symmetry": "A2", "area_percent_of_strongest": "<1", "kinetic_energy_and_motion": "O 46%, H 41%"}, {"frequency_cm-1": 609, "symmetry": "B2", "area_percent_of_strongest": "<1", "kinetic_energy_and_motion": "O 66%, B 32%"}, {"frequency_cm-1": 625, "symmetry": "B1", "area_percent_of_strongest": "<1", "kinetic_energy_and_motion": "O 67%, B 31%"}, {"frequency_cm-1": 634, "symmetry": "A1", "area_percent_of_strongest": 4, "kinetic_energy_and_motion": "B 39%, O 39%, H 22%"}, {"frequency_cm-1": 635, "symmetry": "A2", "area_percent_of_strongest": "<1", "kinetic_energy_and_motion": "O 58%, B 36%"}, {"frequency_cm-1": 645, "symmetry": "A1", "area_percent_of_strongest": 8, "kinetic_energy_and_motion": "O 79%, B 18%"}, {"frequency_cm-1": 646, "symmetry": "B2", "area_percent_of_strongest": "<1", "kinetic_energy_and_motion": "O 76%, B 21%"}, {"frequency_cm-1": 651, "symmetry": "B1", "area_percent_of_strongest": 1, "kinetic_energy_and_motion": "O 78%, B 21%"}, {"frequency_cm-1": 664, "symmetry": "A2", "area_percent_of_strongest": "<1", "kinetic_energy_and_motion": "O 67%, B 22%"}, {"frequency_cm-1": 675, "symmetry": "B2", "area_percent_of_strongest": "<1", "kinetic_energy_and_motion": "O 49%, B 49%"}, {"frequency_cm-1": 678, "symmetry": "B1", "area_percent_of_strongest": 1, "kinetic_energy_and_motion": "O 66%, B 30%"}, {"frequency_cm-1": 685, "symmetry": "A2", "area_percent_of_strongest": 1, "kinetic_energy_and_motion": "O 65%, B 20%, H 15%"}, {"frequency_cm-1": 692, "symmetry": "A1", "area_percent_of_strongest": 10, "kinetic_energy_and_motion": "B 45%, O 45%"}, {"frequency_cm-1": 703, "symmetry": "B1", "area_percent_of_strongest": 1, "kinetic_energy_and_motion": "O 56%, B 43%"}, {"frequency_cm-1": 707, "symmetry": "A1", "area_percent_of_strongest": 1, "kinetic_energy_and_motion": "O 63%, B 20%, H 16%"}, {"frequency_cm-1": 708, "symmetry": "B2", "area_percent_of_strongest": "<1", "kinetic_energy_and_motion": "O 68%, B 29%"}, {"frequency_cm-1": 708, "symmetry": "A2", "area_percent_of_strongest": "<1", "kinetic_energy_and_motion": "O 46%, B 44%"}, {"frequency_cm-1": 755, "symmetry": "B1", "area_percent_of_strongest": "<1", "kinetic_energy_and_motion": "O 59%, B 24%, H 17%"}, {"frequency_cm-1": 759, "symmetry": "A2", "area_percent_of_strongest": "<1", "kinetic_energy_and_motion": "O 71%, B 29%"}, {"frequency_cm-1": 760, "symmetry": "B2", "area_percent_of_strongest": 1, "kinetic_energy_and_motion": "O 64%, H 18%, B 18%"}, {"frequency_cm-1": 764, "symmetry": "A1", "area_percent_of_strongest": 6, "kinetic_energy_and_motion": "O 76%, B 24%"}, {"frequency_cm-1": 781, "symmetry": "B2", "area_percent_of_strongest": 3, "kinetic_energy_and_motion": "H 70%, O 19%; turns OH groups"}, {"frequency_cm-1": 784, "symmetry": "B1", "area_percent_of_strongest": 5, "kinetic_energy_and_motion": "H 70%, O 19%; turns OH groups"}, {"frequency_cm-1": 838, "symmetry": "B1", "area_percent_of_strongest": "<1", "kinetic_energy_and_motion": "O 66%, B 32%"}, {"frequency_cm-1": 849, "symmetry": "A1", "area_percent_of_strongest": 4, "kinetic_energy_and_motion": "O 68%, B 32%; stretches B–O"}, {"frequency_cm-1": 849, "symmetry": "A2", "area_percent_of_strongest": "<1", "kinetic_energy_and_motion": "O 71%, B 28%"}, {"frequency_cm-1": 850, "symmetry": "B2", "area_percent_of_strongest": 1, "kinetic_energy_and_motion": "O 56%, B 42%; stretches B–O"}, {"frequency_cm-1": 874, "symmetry": "B2", "area_percent_of_strongest": "<1", "kinetic_energy_and_motion": "O 61%, B 31%; stretches B–O"}, {"frequency_cm-1": 877, "symmetry": "A1", "area_percent_of_strongest": "<1", "kinetic_energy_and_motion": "B 51%, O 47%; stretches B–O"}, {"frequency_cm-1": 883, "symmetry": "B1", "area_percent_of_strongest": "<1", "kinetic_energy_and_motion": "O 49%, B 45%; stretches B–O"}, {"frequency_cm-1": 885, "symmetry": "A2", "area_percent_of_strongest": "<1", "kinetic_energy_and_motion": "O 51%, B 48%; stretches B–O"}, {"frequency_cm-1": 898, "symmetry": "B1", "area_percent_of_strongest": "<1", "kinetic_energy_and_motion": "O 49%, B 47%; stretches B–O"}, {"frequency_cm-1": 916, "symmetry": "A2", "area_percent_of_strongest": "<1", "kinetic_energy_and_motion": "O 56%, B 44%; stretches B–O"}, {"frequency_cm-1": 936, "symmetry": "B2", "area_percent_of_strongest": "<1", "kinetic_energy_and_motion": "B 70%, O 27%; stretches B–O"}, {"frequency_cm-1": 940, "symmetry": "A1", "area_percent_of_strongest": 1, "kinetic_energy_and_motion": "B 69%, O 30%; stretches B–O"}, {"frequency_cm-1": 942, "symmetry": "A2", "area_percent_of_strongest": "<1", "kinetic_energy_and_motion": "B 69%, O 31%; stretches B–O"}, {"frequency_cm-1": 945, "symmetry": "B1", "area_percent_of_strongest": "<1", "kinetic_energy_and_motion": "B 66%, O 33%; stretches B–O"}, {"frequency_cm-1": 950, "symmetry": "A1", "area_percent_of_strongest": "<1", "kinetic_energy_and_motion": "B 64%, O 36%; stretches B–O"}, {"frequency_cm-1": 953, "symmetry": "B2", "area_percent_of_strongest": 1, "kinetic_energy_and_motion": "B 51%, O 48%; stretches B–O"}, {"frequency_cm-1": 959, "symmetry": "B2", "area_percent_of_strongest": "<1", "kinetic_energy_and_motion": "B 59%, O 39%; stretches B–O"}, {"frequency_cm-1": 963, "symmetry": "A1", "area_percent_of_strongest": "<1", "kinetic_energy_and_motion": "B 49%, O 48%; stretches B–O"}, {"frequency_cm-1": 986, "symmetry": "B1", "area_percent_of_strongest": "<1", "kinetic_energy_and_motion": "B 75%, O 22%; stretches B–O"}, {"frequency_cm-1": 1010, "symmetry": "A2", "area_percent_of_strongest": 1, "kinetic_energy_and_motion": "O 48%, B 48%; stretches B–O"}, {"frequency_cm-1": 1016, "symmetry": "A1", "area_percent_of_strongest": 1, "kinetic_energy_and_motion": "O 65%, B 34%; stretches B–O"}, {"frequency_cm-1": 1016, "symmetry": "B1", "area_percent_of_strongest": "<1", "kinetic_energy_and_motion": "O 66%, B 34%; stretches B–O"}, {"frequency_cm-1": 1023, "symmetry": "B2", "area_percent_of_strongest": "<1", "kinetic_energy_and_motion": "B 56%, O 37%; stretches B–O"}, {"frequency_cm-1": 1039, "symmetry": "B1", "area_percent_of_strongest": "<1", "kinetic_energy_and_motion": "B 70%; stretches B–O"}, {"frequency_cm-1": 1042, "symmetry": "A2", "area_percent_of_strongest": 1, "kinetic_energy_and_motion": "B 69%, O 17%; stretches B–O"}, {"frequency_cm-1": 1042, "symmetry": "A1", "area_percent_of_strongest": 4, "kinetic_energy_and_motion": "B 71%, H 18%; stretches B–O"}, {"frequency_cm-1": 1052, "symmetry": "A2", "area_percent_of_strongest": "<1", "kinetic_energy_and_motion": "B 66%, O 28%; stretches B–O"}, {"frequency_cm-1": 1064, "symmetry": "B2", "area_percent_of_strongest": "<1", "kinetic_energy_and_motion": "B 51%, O 47%; stretches B–O"}, {"frequency_cm-1": 1126, "symmetry": "A1", "area_percent_of_strongest": 13, "kinetic_energy_and_motion": "O 57%, B 42%; stretches B–O"}, {"frequency_cm-1": 1126, "symmetry": "B1", "area_percent_of_strongest": "<1", "kinetic_energy_and_motion": "O 53%, B 39%; stretches B–O"}, {"frequency_cm-1": 1128, "symmetry": "B2", "area_percent_of_strongest": 3, "kinetic_energy_and_motion": "B 43%, O 36%, H 21%; stretches B–O"}, {"frequency_cm-1": 1139, "symmetry": "A2", "area_percent_of_strongest": "<1", "kinetic_energy_and_motion": "O 51%, B 45%; stretches B–O"}, {"frequency_cm-1": 1153, "symmetry": "A1", "area_percent_of_strongest": 2, "kinetic_energy_and_motion": "H 65%, B 26%; turns OH groups"}, {"frequency_cm-1": 1155, "symmetry": "A2", "area_percent_of_strongest": "<1", "kinetic_energy_and_motion": "H 61%, B 24%; turns OH groups"}, {"frequency_cm-1": 1176, "symmetry": "B1", "area_percent_of_strongest": "<1", "kinetic_energy_and_motion": "H 53%, B 33%; turns OH groups"}, {"frequency_cm-1": 1208, "symmetry": "B2", "area_percent_of_strongest": "<1", "kinetic_energy_and_motion": "H 43%, B 35%, O 22%; stretches B–O"}, {"frequency_cm-1": 1294, "symmetry": "B2", "area_percent_of_strongest": "<1", "kinetic_energy_and_motion": "B 73%, O 27%; stretches B–O"}, {"frequency_cm-1": 1294, "symmetry": "A1", "area_percent_of_strongest": "<1", "kinetic_energy_and_motion": "B 73%, O 26%; stretches B–O"}, {"frequency_cm-1": 1364, "symmetry": "B1", "area_percent_of_strongest": "<1", "kinetic_energy_and_motion": "B 69%, O 29%; stretches B–O"}, {"frequency_cm-1": 1367, "symmetry": "A2", "area_percent_of_strongest": "<1", "kinetic_energy_and_motion": "B 69%, O 30%; stretches B–O"}, {"frequency_cm-1": 1393, "symmetry": "A1", "area_percent_of_strongest": "<1", "kinetic_energy_and_motion": "B 72%, O 27%; stretches B–O"}, {"frequency_cm-1": 1395, "symmetry": "B2", "area_percent_of_strongest": "<1", "kinetic_energy_and_motion": "B 71%, O 27%; stretches B–O"}, {"frequency_cm-1": 1406, "symmetry": "B1", "area_percent_of_strongest": "<1", "kinetic_energy_and_motion": "B 71%, O 28%; stretches B–O"}, {"frequency_cm-1": 1481, "symmetry": "A2", "area_percent_of_strongest": "<1", "kinetic_energy_and_motion": "B 70%, O 30%; stretches B–O"}, {"frequency_cm-1": 3569, "symmetry": "A1", "area_percent_of_strongest": 100, "kinetic_energy_and_motion": "H 94%; stretches O–H"}, {"frequency_cm-1": 3569, "symmetry": "A2", "area_percent_of_strongest": 15, "kinetic_energy_and_motion": "H 94%; stretches O–H"}, {"frequency_cm-1": 3589, "symmetry": "B1", "area_percent_of_strongest": "<1", "kinetic_energy_and_motion": "H 94%; stretches O–H"}, {"frequency_cm-1": 3590, "symmetry": "B2", "area_percent_of_strongest": "<1", "kinetic_energy_and_motion": "H 94%; stretches O–H"}], "optical_modes_by_where_symmetry_allows_them": {"Raman": "33A2", "Raman and infrared": "32A1 + 32B1 + 32B2"}, "mean_electronic_permittivity": 2.68}, "ground_state": {"method": "r²SCAN", "program": "dft", "energy_above_hull_meV_per_atom": 0, "magnetic_order": "none"}, "notes_on_the_results": {"notes": ["In the vibration at 3569 cm⁻¹, with the largest move of an atom taken as 0.1 Å, the first-order changes of length include +0.11 Å for O–H (0.97 Å long).", "For the three strongest lines, the sites with at least 15% of the kinetic energy are: H (94%) in the A1 line at 3569 cm⁻¹; H (94%) in the A2 line at 3569 cm⁻¹; B2 (34%), O5 (24%) and O6 (20%) in the A1 line at 1126 cm⁻¹. An element's sites are numbered in the structure's order.", "Polar modes are given at their transverse frequencies, with only the Raman area that is scattered within about 15 cm⁻¹ of those. Their longitudinal and oblique waves scatter at other frequencies, up to 3607 cm⁻¹, and are left out of the lines, the total and the shares."]}, "run_times": {"this_property": ["r²SCAN DFPT Γ-point phonons, permittivity and Born charges with their ground state (44 atoms, 24 k-points, further k-points of its own for the field's response): 93 s on 16 vCPUs (AMD EPYC).", "r²SCAN DFPT Raman tensors and χ⁽²⁾ with their ground state (44 atoms, 8 k-points, 54-point k-mesh for the density and further k-points of its own for the field's response): 2.0 min on 16 vCPUs (AMD EPYC).", "Together these used 58 vCPU-minutes."]}}